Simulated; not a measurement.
{"formula": "Li2TlBi3S6", "space_group": "C2/m", "property": "refractive index and optical absorption", "method": {"name": "r²SCAN by independent particles, moved to HSE06's gap, without excitons, local fields, phonons or spin–orbit coupling", "program": "dft", "known_error": "In our test on PbTe, whose gap spin–orbit coupling nearly closes, this method falsely made it a solar cell of 28% efficiency."}, "notes": ["If p, d or f levels of Tl and Bi form a band edge, spin–orbit coupling mixes them, which can brighten a weak or forbidden transition, though not one that parity forbids, and can shrink the spread between polarisations.", "The onsets share the error of HSE06's gap. In our tests on 56 compounds of Tl, Pb or Bi, HSE06 without spin–orbit coupling missed the measured gap by 0.5 eV on average, and was usually too wide.", "The remaining notes are on the crystal's structure and ground state.", "The ground state's two gaps alone don't show whether spin–orbit coupling has inverted the bands.", "Without spin–orbit coupling, the gap in r²SCAN of a compound of Pb, Bi or Po can be far wider than the real one, as it is in PbTe and Bi₂Te₃.", "With spin–orbit coupling a gap in r²SCAN is usually too narrow, unless the bands are inverted, so it needn't be nearer the real one than the gap without."], "caution": "Some of these results are doubtful; see the notes after them.", "values": {"refractive_index_at_long_wavelengths": 3.21, "electronic_permittivity": 10.3, "refractive_index_at_589_nm": 3.79, "refractive_index_at_589_nm_by_polarisation": {"at 22° from a": 3.51, "along b": 3.84, "at 34° from c": 4.0}, "birefringence_at_long_wavelengths": 0.283, "birefringence_at_589_nm": 0.485, "abbe_number": null, "onset_of_direct_absorption_at_1_per_μm_eV": 1.54, "onset_above_band_gap_eV": 0.7, "onset_of_direct_absorption_at_10_per_μm_eV": 2.38, "direct_absorption_at_589_nm_per_μm": 7.1, "efficiency_of_an_ideal_solar_cell_0.5_μm_thick_by_direct_absorption_percent": 17.7}, "structure": {"cell": {"a": 17.304, "b": 4.049, "c": 8.504, "beta": 101.72}, "sites": [["Li", "4i", 0.3347, 0, 0.7143], ["Tl", "2a", 0, 0, 0], ["Bi", "2c", 0, 0, 0.5], ["Bi", "4i", 0.3339, 0, 0.1682], ["S", "4i", 0.169, 0, 0.6175], ["S", "4i", 0.1792, 0, 0.104], ["S", "4i", 0.482, 0, 0.7175]], "relaxed_in": "r²SCAN", "starting_structure": "a calculated one from the Alexandria database"}, "ground_state": {"method": "r²SCAN", "program": "dft", "energy_above_hull_meV_per_atom": 25, "magnetic_order": "none"}, "notes_on_the_results": {"notes": ["Spin–orbit coupling takes much of HSE06's gap, so this spectrum, which lacks it, may be far from the real one.", "Every transition is moved up by 0.20 eV, which makes the least direct gap 0.85 eV, as in HSE06. That is also its band gap.", "The transition across r²SCAN's least direct gap, at Γ, is weak: its Kane energy 2|p|²/m is 0.37 eV, as a mean over polarisations. The first transition at that point whose mean Kane energy is 1 eV or more lies 1.16 eV higher.", "Direct absorption that is under 1 per μm, but can still matter in a thick piece, begins at the least direct gap of 0.85 eV.", "Some polarisation reaches 1 per μm at 1.39 eV, and at 1.56 eV all of them do, a spread of 0.17 eV. The first polarisation lies at 16° from a and the last along b, 90° apart.", "Up to 8 eV, the mean ε₂, smoothed by 0.1 eV, has a peak of 20 at 3.9 eV.", "Light of 589 nm lies above the direct gap, so the index there is the real part of a complex one, which we haven't tested and which can change fast with the wavelength. The mean index rises by 0.4446 from 656 to 486 nm, for an Abbe number of 6.3, which doesn't count, since the crystal absorbs at or near those wavelengths.", "Sunlight (AM1.5G) offers 52.4 mA/cm² above the band gap of 0.85 eV, of which a film 500 nm thick on a mirror, with no reflection at its front, absorbs 34.8. With only the radiative loss of a perfect absorber with that gap, a film's efficiency would be 17.7%.", "Spin–orbit coupling, which is left out, narrows the least direct gap by 0.50 eV, and may move the onsets by as much. The absorption at 589 nm could then be much stronger. A solar cell's efficiency could be far from this one.", "Spin–orbit coupling may invert these bands, which would make this spectrum's edge false."]}, "run_times": {"this_property": ["HSE06 single point with band energies (12 atoms, 64 k-points, bands at 2 k-points): 39 s on 16 vCPUs (Intel Xeon).", "r²SCAN single point with independent-particle optics (12 atoms, 120 k-points, 104 bands, k·p interpolation between the k-points): 1.9 min on 4 vCPUs (Intel Xeon).", "r²SCAN single point with independent-particle optics (12 atoms, 120 k-points, 1 k-point for the optics, 19 empty bands): 37 s on 4 vCPUs (Intel Xeon).", "Together these used 21 vCPU-minutes."]}}